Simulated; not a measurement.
{"subject": "A step of wet etching: the Sc–N bond of ScCl₂(H₂O)–NHSc(OH)₂(H₂O), attacked in water by HF₂⁻, with 3 further water molecules", "context": "The cluster is a free molecule that stands for one site of ScN, with no lattice to hold it. A metal starts with at most four neighbours here, fewer than it has in many solids, and so may react far more easily than its film. Its levels include its uptake of water, which is taken to be fast, so they aren't like for like with a nonmetal's. It can take up only the case's own few waters, which it shares with any second metal, so it may still have too few. The etchant is met in buffered and dilute HF. Clusters and etchants are crossed systematically, so this needn't be a workable etch, and one step's rate isn't a film's etch rate.", "cluster_smiles": "[OH][Sc]([OH])(<-[OH2])[NH:2][Sc:1](<-[OH2])([Cl])[Cl]", "etchant_smiles": "[F-:3].F", "numbered_atoms": "1 is the centre, 2 leaves it, and 3 or an atom like it attacks. Protons on N, O, S and halogens are free to move, so the names are of the starting forms.", "total_charge": -1, "method": {"search": "A learned potential (OrbMol-v2), with a correction for the solvent that we fitted to DFT, searched at random for the complexes, intermediates and saddles, with protons passing directly or by way of the other molecules. It kept only paths on which the named etchant breaks the named bond, though a water may bind the centre too, and which leave the cluster's other bonds whole. So an attack by another of the molecules, on another bond or on a capping group may be faster. It also left out structures with a further bridge to a metal, which can be much lower. Most of that search ran on a quicker network that we taught to copy the potential, which then refined the lowest. A second search tried more of the waters on each metal, and other ways of sharing them and their protons, at the minima and saddles of the likelier paths, and a third did so again at those that then seemed to decide the barrier. DFT converged those that seemed clearly lower, and ωB97M-V chose among them. B3LYP-D4 binds each of a metal's ligands about 10 kJ/mol more weakly than ωB97M-V. That, and its liking for H₃O⁺, were then allowed for in choosing those forms, the paths and the side wells. All structures are closed shells, so no path by way of radicals, or of the solid's own electrons and holes, was searched.", "structures_and_vibrations": "B3LYP-D4 in PySCF, in a C-PCM continuum of water with SMD's radii (but at least 2 Å for metals), then converged the lowest candidates, followed each saddle downhill to both its ends by relaxations in short steps, and gave the vibrations, by differences of its forces. Its basis is def2-SVP on H to F, and def2-TZVP on heavier atoms without the main groups' f functions, with diffuse functions on N, chalcogens and halogens. Every structure, vibration and energy here is from DFT or beyond. ", "energies": "Final energies are single points by PySCF, in the def2-TZVPD basis with density fitting, in SMD's continuum of water at 25 °C, with SMD18's radii for Br and I and at least 2 Å for each metal. Elements past Kr have def2's scalar-relativistic core potentials, and there is no other relativity, no spin–orbit coupling and no counterpoise correction. The second continuum is C-PCM, with 1.2 times the van der Waals radii (1.32 Å for H, and at least 2.4 Å for metals) and no surface tensions. The values in a vacuum are on the same structures. There most ions with two or more negative charges don't bind their last electrons, which only the basis holds in. CCSD(T) is a composite estimate of its basis limit in a vacuum, with ωB97M-V's solvation energy added: Hartree–Fock in quadruple zeta, MP2's correlation extrapolated from triple and quadruple zeta (both by PySCF), and Psi4's DLPNO-CCSD(T) less its local MP2 in triple zeta, with its normal cut-offs, but for a tight one on pairs and looser ones on triples. The bases are jun-cc-pV(n+d)Z for H, B to F and Al to Cl, cc-pwCVnZ for the d block, and aug-cc-pwCVnZ less its highest diffuse shell for the heavier p block, with core potentials from Cu on. The d block's outer cores and the heavier p block's d shells are correlated, and other cores are frozen. On 14 small reactions of ours, the local approximation was 0.014 eV (0.6% of their mean size) from canonical CCSD(T) on average, and at most 0.04 eV (3%), and bound every complex a little too weakly.", "charges_and_bond_orders": "Charges, Wiberg's bond orders (both in intrinsic atomic orbitals) and frontier levels are ωB97M-V's in SMD. Atoms are numbered by their lines in that point's own structure, and angles are in degrees.", "free_energies": "A free energy adds to each method's energy the zero-point and thermal terms of a rigid rotor and harmonic oscillator, with Grimme's free-rotor entropy for soft modes, at 1 mol/L. Each state is the lowest arrangement that was found for it, with no symmetry number or entropy of conformers, so values are for one bond. Changes of conformer and of hydrogen bonds, the moves of protons away from an intermediate's centre or within the reactants' and products' complexes, and a metal's uptake of water are all taken to be fast.", "barriers_and_rates": "The barrier is the largest rise in free energy along the path, from the separate reactants, their complex, or any intermediate that is reached before that rise's top. B3LYP-D4, with estimated thermal terms, judges which minima off the path are so reached. But where such a minimum seemed deep enough to raise the barrier, and its way in lay within about 30 kJ/mol of that top, ωB97M-V at 25 °C settles it for all methods. Every method's barrier is along the path that is lowest by ωB97M-V, which needn't be its own lowest. Rates are Eyring's, with no tunnelling or recrossing. The continuum is that of pure water at 25 °C at every temperature, which is a rough stand-in for a hot or concentrated bath, and its own entropy is counted in the energy. Bringing molecules together costs a gas's entropy here, so a barrier from the separate reactants probably grows too fast with temperature, by roughly 15 kJ/mol in 100 K, and these rates give no reliable activation energy."}, "known_errors": "These calculations missed their check against measurements, in every method. On 31 measured rates of molecules in water, ωB97M-V's barriers are 13 kJ/mol (17%) off on average, which is over a hundredfold in rate. It orders 49 of 53 clearly different pairs of molecules' rates rightly, but its differences are about as far off as the measured ones are large. Against 19 etch rates of Si, Ge and their compounds, each taken as one site's barrier, it's 27 kJ/mol (30%) off, and orders only 16 of 21 clear pairs rightly, so it doesn't predict selectivities. Its 22 activation energies are 30 kJ/mol (51%) too low on average. No molecule tested an oxidation, fluoride's attack on Si, or any bond of Si or Ge but Si–O, and nothing tested HfO₂, ZrO₂, a low-k film or any III–V compound but AlN. For metals, ωB97M-V's barriers are 15 kJ/mol (29%) too low on average for eight exchanges on dissolved Al and Ga. Against nine etch rates of metals' oxides they are 44 (54%) too low, and order only 8 of 14 clear pairs rightly. In our own tests, three new searches in place of the one, with an earlier and less thorough way of following them up, moved 102 barriers by 4 kJ/mol (6%) on average, 13 of them by over 10, and by at most 26. Converging and vibrating the structures again in a triple-zeta basis on every atom moved 21 smaller cases' barriers by 1.2 kJ/mol (1.4%) on average, and by at most 4. The forces leave out the grid's response. Adding it, on a finer grid, moved 34 structures' free energies by 0.3 kJ/mol on average (0.4% of a typical barrier), and by at most 3.", "separate_reactants": {"about": "The zero of every level is the cluster alone at 1 mol/L, and the etchant together with its waters at 1 mol/L, each in the continuum. The cluster's form has NH₂(Sc)(Sc) and OH(Sc) in place of the named form's NH(Sc)(Sc) and OH₂(Sc), since none was found that is clearly lower by ωB97M-V. Its metal has taken up no more water there, so the other levels include any that it then binds. The etchant's waters are arranged as in a further search, for forms with fewer hydrogen bonds, whose softer vibrations lower the free energy. ", "cluster": {"centre": "Sc6", "centre's_charge": 1.23, "centre's_neighbours": [{"atoms": "Sc6–N5", "group": "NH₂(Sc), which leaves", "length_ang": 2.129, "bond_order": 0.54, "charge": -1.03, "hydrogen_bonds_accepted": 0}, {"atoms": "Sc6–O7", "group": "OH", "length_ang": 1.949, "bond_order": 0.73, "charge": -0.84, "hydrogen_bonds_accepted": 1, "angle_from_the_leaving_atom": 103}, {"atoms": "Sc6–Cl8", "group": "Cl", "length_ang": 2.387, "bond_order": 0.82, "charge": -0.51, "hydrogen_bonds_accepted": 0, "angle_from_the_leaving_atom": 111}, {"atoms": "Sc6–Cl9", "group": "Cl", "length_ang": 2.381, "bond_order": 0.82, "charge": -0.51, "hydrogen_bonds_accepted": 0, "angle_from_the_leaving_atom": 106}], "highest_filled_eV": -10.532, "lowest_empty_eV": 0.423}, "etchant_with_its_waters": {"molecules": "HF₂⁻ + 3 H₂O", "highest_filled_eV": -11.33, "imaginary_modes_counted_as_real_per_cm": ["52i"]}}, "mechanism": "binding first: the metal takes a new group, beside its waters or in place of one, and the bond breaks afterwards", "lowest_path_found": [{"point": "the reactants' complex", "molecules": "Sc₂H₁₄NO₇Cl₂⁺ + 2 F⁻", "free_energy_at_25_C_kJ_per_mol": {"ωB97M-V": -93.8, "PBE0-D3(BJ)": -78.6, "r²SCAN-D4": -93.5, "LC-ωPBE-D3(BJ)": -86.8, "ωB97M-V in C-PCM": -132.0}, "energy_without_thermal_terms_by_ωB97M-V_kJ_per_mol": -191.7, "centre": "Sc6", "centre's_charge": 1.18, "centre's_neighbours": [{"atoms": "Sc6–N5", "group": "NH₂(Sc), which leaves", "length_ang": 2.212, "bond_order": 0.43, "charge": -1.02, "hydrogen_bonds_accepted": 0}, {"atoms": "Sc6–O7", "group": "OH₂", "length_ang": 2.199, "bond_order": 0.33, "charge": -0.75, "hydrogen_bonds_accepted": 0, "angle_from_the_leaving_atom": 90}, {"atoms": "Sc6–Cl8", "group": "Cl", "length_ang": 2.507, "bond_order": 0.66, "charge": -0.59, "hydrogen_bonds_accepted": 0, "angle_from_the_leaving_atom": 174}, {"atoms": "Sc6–Cl9", "group": "Cl", "length_ang": 2.472, "bond_order": 0.7, "charge": -0.57, "hydrogen_bonds_accepted": 0, "angle_from_the_leaving_atom": 90}, {"atoms": "Sc6–O12", "group": "OH₂", "length_ang": 2.181, "bond_order": 0.36, "charge": -0.73, "hydrogen_bonds_accepted": 0, "angle_from_the_leaving_atom": 90}, {"atoms": "Sc6–O14", "group": "OH₂", "length_ang": 2.12, "bond_order": 0.43, "charge": -0.73, "hydrogen_bonds_accepted": 0, "angle_from_the_leaving_atom": 87}]}, {"point": "saddle 1", "what": "Between the two ends of its descents, Sc6–F11 forms.", "unstable_mode_per_cm": "132i", "that_mode_mostly_changes": ["Sc6–F11"], "free_energy_at_25_C_kJ_per_mol": {"ωB97M-V": -59.7, "PBE0-D3(BJ)": -38.6, "r²SCAN-D4": -58.9, "LC-ωPBE-D3(BJ)": -48.1, "ωB97M-V in C-PCM": -97.3}, "energy_without_thermal_terms_by_ωB97M-V_kJ_per_mol": -164.5, "centre": "Sc6", "centre's_charge": 1.19, "centre's_neighbours": [{"atoms": "Sc6–N5", "group": "NH₂(Sc), which leaves", "length_ang": 2.194, "bond_order": 0.45, "charge": -1.01, "hydrogen_bonds_accepted": 0}, {"atoms": "Sc6–O7", "group": "OH₂", "length_ang": 2.274, "bond_order": 0.29, "charge": -0.74, "hydrogen_bonds_accepted": 0, "angle_from_the_leaving_atom": 84}, {"atoms": "Sc6–Cl8", "group": "Cl", "length_ang": 2.497, "bond_order": 0.67, "charge": -0.58, "hydrogen_bonds_accepted": 0, "angle_from_the_leaving_atom": 167}, {"atoms": "Sc6–Cl9", "group": "Cl", "length_ang": 2.498, "bond_order": 0.68, "charge": -0.58, "hydrogen_bonds_accepted": 0, "angle_from_the_leaving_atom": 91}, {"atoms": "Sc6–F11", "group": "F", "length_ang": 2.661, "bond_order": 0.13, "charge": -0.68, "hydrogen_bonds_accepted": 3, "angle_from_the_leaving_atom": 79}, {"atoms": "Sc6–O12", "group": "OH₂", "length_ang": 2.244, "bond_order": 0.3, "charge": -0.75, "hydrogen_bonds_accepted": 0, "angle_from_the_leaving_atom": 94}, {"atoms": "Sc6–O14", "group": "OH₂", "length_ang": 2.173, "bond_order": 0.39, "charge": -0.73, "hydrogen_bonds_accepted": 0, "angle_from_the_leaving_atom": 92}]}, {"point": "intermediate 1", "what": "an intermediate with the bond whole, and a new group other than water on the metal", "molecules": "Sc₂H₁₄NO₇Cl₂F + F⁻", "free_energy_at_25_C_kJ_per_mol": {"ωB97M-V": -135.8, "PBE0-D3(BJ)": -108.5, "r²SCAN-D4": -130.9, "LC-ωPBE-D3(BJ)": -122.1, "ωB97M-V in C-PCM": -184.6}, "energy_without_thermal_terms_by_ωB97M-V_kJ_per_mol": -242.3, "centre": "Sc6", "centre's_charge": 1.18, "centre's_neighbours": [{"atoms": "Sc6–N5", "group": "NH₂(Sc), which leaves", "length_ang": 2.212, "bond_order": 0.43, "charge": -1.0, "hydrogen_bonds_accepted": 0}, {"atoms": "Sc6–Cl8", "group": "Cl", "length_ang": 2.496, "bond_order": 0.66, "charge": -0.59, "hydrogen_bonds_accepted": 0, "angle_from_the_leaving_atom": 92}, {"atoms": "Sc6–Cl9", "group": "Cl", "length_ang": 2.533, "bond_order": 0.61, "charge": -0.61, "hydrogen_bonds_accepted": 0, "angle_from_the_leaving_atom": 165}, {"atoms": "Sc6–F11", "group": "F", "length_ang": 1.938, "bond_order": 0.64, "charge": -0.62, "hydrogen_bonds_accepted": 0, "angle_from_the_leaving_atom": 95}, {"atoms": "Sc6–O12", "group": "OH₂", "length_ang": 2.221, "bond_order": 0.31, "charge": -0.74, "hydrogen_bonds_accepted": 0, "angle_from_the_leaving_atom": 85}, {"atoms": "Sc6–O14", "group": "OH₂", "length_ang": 2.23, "bond_order": 0.3, "charge": -0.75, "hydrogen_bonds_accepted": 0, "angle_from_the_leaving_atom": 85}]}, {"point": "saddle 2", "what": "Between the two ends of its descents, Sc6–F11 forms.", "unstable_mode_per_cm": "113i", "that_mode_mostly_changes": ["Sc6–F11"], "free_energy_at_25_C_kJ_per_mol": {"ωB97M-V": -96.3, "PBE0-D3(BJ)": -72.8, "r²SCAN-D4": -93.0, "LC-ωPBE-D3(BJ)": -83.5, "ωB97M-V in C-PCM": -130.7}, "energy_without_thermal_terms_by_ωB97M-V_kJ_per_mol": -203.3, "centre": "Sc6", "centre's_charge": 1.24, "centre's_neighbours": [{"atoms": "Sc6–N5", "group": "NH₂(Sc), which leaves", "length_ang": 2.151, "bond_order": 0.53, "charge": -1.0, "hydrogen_bonds_accepted": 0}, {"atoms": "Sc6–Cl8", "group": "Cl", "length_ang": 2.505, "bond_order": 0.6, "charge": -0.58, "hydrogen_bonds_accepted": 1, "angle_from_the_leaving_atom": 89}, {"atoms": "Sc6–Cl9", "group": "Cl", "length_ang": 2.496, "bond_order": 0.61, "charge": -0.57, "hydrogen_bonds_accepted": 1, "angle_from_the_leaving_atom": 89}, {"atoms": "Sc6–F10", "group": "F", "length_ang": 1.893, "bond_order": 0.73, "charge": -0.57, "hydrogen_bonds_accepted": 0, "angle_from_the_leaving_atom": 107}, {"atoms": "Sc6–F11", "group": "F", "length_ang": 2.896, "bond_order": 0.08, "charge": -0.67, "hydrogen_bonds_accepted": 3, "angle_from_the_leaving_atom": 93}, {"atoms": "Sc6–O14", "group": "OH₂", "length_ang": 2.225, "bond_order": 0.31, "charge": -0.74, "hydrogen_bonds_accepted": 0, "angle_from_the_leaving_atom": 150}]}, {"point": "intermediate 2", "what": "an intermediate with the bond whole, and a new group other than water on the metal", "molecules": "Sc₂H₁₂NO₆Cl₂F₂⁻ + H₂O", "free_energy_at_25_C_kJ_per_mol": {"ωB97M-V": -163.2, "PBE0-D3(BJ)": -129.7, "r²SCAN-D4": -153.1, "LC-ωPBE-D3(BJ)": -145.6, "ωB97M-V in C-PCM": -205.0}, "energy_without_thermal_terms_by_ωB97M-V_kJ_per_mol": -261.0, "centre": "Sc6", "centre's_charge": 1.19, "centre's_neighbours": [{"atoms": "Sc6–N5", "group": "NH₂(Sc), which leaves", "length_ang": 2.226, "bond_order": 0.42, "charge": -1.0, "hydrogen_bonds_accepted": 0}, {"atoms": "Sc6–Cl8", "group": "Cl", "length_ang": 2.552, "bond_order": 0.6, "charge": -0.63, "hydrogen_bonds_accepted": 0, "angle_from_the_leaving_atom": 171}, {"atoms": "Sc6–Cl9", "group": "Cl", "length_ang": 2.546, "bond_order": 0.59, "charge": -0.64, "hydrogen_bonds_accepted": 0, "angle_from_the_leaving_atom": 88}, {"atoms": "Sc6–F10", "group": "F", "length_ang": 1.946, "bond_order": 0.63, "charge": -0.63, "hydrogen_bonds_accepted": 0, "angle_from_the_leaving_atom": 94}, {"atoms": "Sc6–F11", "group": "F", "length_ang": 2.043, "bond_order": 0.42, "charge": -0.6, "hydrogen_bonds_accepted": 2, "angle_from_the_leaving_atom": 87}, {"atoms": "Sc6–O14", "group": "OH₂", "length_ang": 2.243, "bond_order": 0.29, "charge": -0.76, "hydrogen_bonds_accepted": 0, "angle_from_the_leaving_atom": 86}]}, {"point": "held point 1", "what": "No clearly lower saddle was found for this part, in which Sc6–N5 breaks, while H16 moves from O14 to O3. So B3LYP-D4 held that bond at a series of lengths, and relaxed each structure from its neighbour, starting from an arrangement that the learned potential had searched for. This is that scan's highest point.", "scan's_lengths_ang": [2.23, 2.32, 2.47, 2.63, 2.8, 2.96, 3.13, 3.29, 3.45, 3.61], "scan's_B3LYP-D4_energies_above_a_minimum_with_the_bond_whole_kJ_per_mol": [6.2, 7.7, 37.0, 46.3, 53.2, 57.5, 60.2, 61.8, 61.9, 61.8], "free_energy_at_25_C_kJ_per_mol": {"ωB97M-V": -102.3, "PBE0-D3(BJ)": -79.4, "r²SCAN-D4": -102.1, "LC-ωPBE-D3(BJ)": -87.9, "ωB97M-V in C-PCM": -143.1}, "energy_without_thermal_terms_by_ωB97M-V_kJ_per_mol": -192.7, "centre": "Sc6", "centre's_charge": 1.22, "centre's_neighbours": [{"atoms": "Sc6–N5", "group": "NH₂(Sc), which leaves", "length_ang": 3.45, "bond_order": 0.04, "charge": -1.0, "hydrogen_bonds_accepted": 1}, {"atoms": "Sc6–Cl8", "group": "Cl", "length_ang": 2.513, "bond_order": 0.6, "charge": -0.61, "hydrogen_bonds_accepted": 1, "angle_from_the_leaving_atom": 71}, {"atoms": "Sc6–Cl9", "group": "Cl", "length_ang": 2.523, "bond_order": 0.6, "charge": -0.63, "hydrogen_bonds_accepted": 0, "angle_from_the_leaving_atom": 80}, {"atoms": "Sc6–F10", "group": "F", "length_ang": 1.916, "bond_order": 0.68, "charge": -0.6, "hydrogen_bonds_accepted": 0, "angle_from_the_leaving_atom": 174}, {"atoms": "Sc6–F11", "group": "F", "length_ang": 1.995, "bond_order": 0.49, "charge": -0.61, "hydrogen_bonds_accepted": 1, "angle_from_the_leaving_atom": 84}, {"atoms": "Sc6–O14", "group": "OH", "length_ang": 2.043, "bond_order": 0.55, "charge": -0.89, "hydrogen_bonds_accepted": 1, "angle_from_the_leaving_atom": 78}]}, {"point": "the products' complex", "molecules": "ScH₁₀NO₅ + ScH₄O₂Cl₂F₂⁻", "free_energy_at_25_C_kJ_per_mol": {"ωB97M-V": -227.2, "PBE0-D3(BJ)": -194.0, "r²SCAN-D4": -221.6, "LC-ωPBE-D3(BJ)": -211.4, "ωB97M-V in C-PCM": -275.9}, "energy_without_thermal_terms_by_ωB97M-V_kJ_per_mol": -318.1, "centre": "Sc6", "centre's_charge": 1.19, "centre's_neighbours": [{"atoms": "Sc6–N5", "group": "NH₃(Sc), which leaves", "length_ang": 6.567, "bond_order": 0, "charge": -0.82, "hydrogen_bonds_accepted": 0}, {"atoms": "Sc6–O7", "group": "OH₂", "length_ang": 2.233, "bond_order": 0.3, "charge": -0.76, "hydrogen_bonds_accepted": 0}, {"atoms": "Sc6–Cl8", "group": "Cl", "length_ang": 2.503, "bond_order": 0.65, "charge": -0.61, "hydrogen_bonds_accepted": 0}, {"atoms": "Sc6–Cl9", "group": "Cl", "length_ang": 2.536, "bond_order": 0.59, "charge": -0.64, "hydrogen_bonds_accepted": 0}, {"atoms": "Sc6–F10", "group": "F", "length_ang": 1.944, "bond_order": 0.63, "charge": -0.63, "hydrogen_bonds_accepted": 0}, {"atoms": "Sc6–F11", "group": "F", "length_ang": 1.99, "bond_order": 0.51, "charge": -0.6, "hydrogen_bonds_accepted": 1}, {"atoms": "Sc6–O14", "group": "OH₂", "length_ang": 2.195, "bond_order": 0.34, "charge": -0.75, "hydrogen_bonds_accepted": 0}]}], "barrier": {"at_25_C_kJ_per_mol": {"ωB97M-V": 60.9, "PBE0-D3(BJ)": 50.3, "r²SCAN-D4": 51.0, "LC-ωPBE-D3(BJ)": 57.6, "ωB97M-V in C-PCM": 61.9}, "range_over_the_methods_kJ_per_mol": 11.6, "that_range_as_percent_of_ωB97M-V's_barrier": 19, "by_ωB97M-V_it_runs": "from intermediate 2 to held point 1", "its_parts_by_ωB97M-V_kJ_per_mol": {"energy_in_a_vacuum": 72.9, "the_continuum": -4.6, "zero_point_energy": -7.3, "thermal_enthalpy": -1.3, "minus_T_times_entropy": 1.1}, "the_same_rise_by_the_structures'_B3LYP-D4_kJ_per_mol": 54.5}, "rates": [{"celsius": 25, "barrier_by_ωB97M-V_kJ_per_mol": 60.9, "log10_of_the_rate_per_second_with_1_mol_per_L_of_etchant": {"ωB97M-V": 2.1, "PBE0-D3(BJ)": 4.0, "r²SCAN-D4": 3.9, "LC-ωPBE-D3(BJ)": 2.7, "ωB97M-V in C-PCM": 1.9}}, {"celsius": 80, "barrier_by_ωB97M-V_kJ_per_mol": 61.2, "log10_of_the_rate_per_second_with_1_mol_per_L_of_etchant": {"ωB97M-V": 3.8, "PBE0-D3(BJ)": 5.4, "r²SCAN-D4": 5.3, "LC-ωPBE-D3(BJ)": 4.3, "ωB97M-V in C-PCM": 3.7}}], "net_reaction": {"about": "That bond's reaction with the neutral reagent, between separate molecules in the continuum with no explicit water, each at 1 mol/L but for water, which is pure. The form of [OH][Sc]([OH])(<-[OH2])[NH][Sc](<-[OH2])([Cl])[Cl] that is used has NH₂(Sc)(Sc) and OH(Sc) in place of the named form's NH(Sc)(Sc) and OH₂(Sc), since none was found that is clearly lower by ωB97M-V. The form of [NH2][Sc]([OH])([OH])<-[OH2] that is used has NH₃(Sc) and OH(Sc) in place of the named form's NH₂(Sc) and OH₂(Sc), since none was found that is clearly lower by ωB97M-V. Against eight measured equilibria, ωB97M-V's net reactions are 28 kJ/mol (109%) too favourable for the four in which HF replaces a borate's OH, and 6 (47%) off on average for the rest. Against the NBS tables (Wagman et al., J. Phys. Chem. Ref. Data 11, Suppl. 2, 1982), ωB97M-V in SMD hydrates a lone HF 14 kJ/mol (43%) too weakly, and a water 4 kJ/mol (16%) too strongly, which by itself makes the side with HF too high.", "smiles": "F + [OH][Sc]([OH])(<-[OH2])[NH][Sc](<-[OH2])([Cl])[Cl] >> [NH2][Sc]([OH])([OH])<-[OH2] + [OH2]->[Sc]([F])([Cl])[Cl]", "free_energy_at_25_C_kJ_per_mol": {"ωB97M-V": -101.9, "PBE0-D3(BJ)": -94.6, "r²SCAN-D4": -103.1, "LC-ωPBE-D3(BJ)": -101.5, "CCSD(T)": -98.5, "ωB97M-V in C-PCM": -93.3}, "energy_without_thermal_terms_by_ωB97M-V_kJ_per_mol": -87.7}, "other_saddles_or_held_points": {"about": "These are the structures' own B3LYP-D4 energies, with no thermal terms, above the reactants' complex. None is on the paths above.", "list": [{"between": ["the products' complex", "intermediate 1"], "is_a_saddle": false, "energy_kJ_per_mol": 44.4, "changing_bonds_ang": ["N–Sc 3.79"]}]}, "starts_in_the_search": 10834, "doubts": ["Some of these results are doubtful; see the notes after them."], "series": ["MCl₂(H₂O)–NHM(OH)₂(H₂O), in which what changes is the element M", "ScCl₂(H₂O)–NHSc(OH)₂(H₂O) with each etchant"], "structures_ang": {"the separate cluster": ["O -0.447 -0.907 1.750", "Sc -0.114 -1.433 -0.293", "O -1.420 -2.683 -0.954", "O 1.736 -1.859 -0.583", "N -0.425 0.530 -1.182", "Sc 0.366 2.168 -0.075", "O 0.136 1.602 1.776", "Cl -0.816 4.180 -0.576", "Cl 2.656 2.326 -0.706", "H -1.290 -1.116 2.184", "H -1.351 -3.547 -1.381", "H -0.036 0.534 -2.133", "H 2.232 -2.561 -1.023", "H -1.438 0.659 -1.299", "H 0.461 2.026 2.584", "H -0.251 0.081 1.909"], "the reactants' complex": ["O -1.879 -2.236 0.791", "Sc -0.224 -1.005 1.471", "O -0.812 -1.289 3.334", "O 1.040 -2.068 0.337", "N -0.953 0.674 0.308", "Sc 0.028 1.295 -1.575", "O 1.747 0.006 -1.108", "Cl 1.088 1.759 -3.799", "Cl -1.710 3.025 -1.893", "F -2.390 -2.105 -1.622", "F 2.986 1.432 0.706", "O 1.221 2.761 -0.487", "O 1.418 0.201 2.242", "O -0.948 -0.349 -2.491", "H -2.710 -2.189 1.288", "H -1.395 -1.995 3.644", "H 0.837 -2.910 -0.090", "H -1.573 -1.098 -2.117", "H -1.945 0.532 0.089", "H 1.514 -0.868 -0.663", "H -0.935 1.515 0.894", "H 2.372 0.449 -0.476", "H 0.784 3.436 0.053", "H -2.121 -2.205 -0.207", "H 1.321 0.686 3.075", "H 2.074 0.715 1.664", "H -0.803 -0.525 -3.432", "H 1.968 2.356 0.065"], "saddle 1": ["O 2.007 -2.118 -0.564", "Sc 1.858 0.034 -0.334", "O 1.147 0.236 -2.195", "O 3.732 0.202 0.226", "N 0.249 -0.249 1.096", "Sc -1.832 0.047 0.471", "O -1.978 1.316 2.352", "Cl -4.125 0.888 -0.050", "Cl -2.617 -1.757 2.012", "F -0.080 -3.433 -0.598", "F -0.956 2.559 0.469", "O -1.280 0.961 -1.503", "O 1.495 2.177 0.013", "O -1.725 -1.625 -0.913", "H 2.655 -2.582 -0.012", "H 1.192 -0.474 -2.850", "H 4.520 -0.125 -0.229", "H -1.068 -2.405 -0.752", "H 0.283 -1.203 1.466", "H -1.638 2.127 1.892", "H 0.408 0.356 1.907", "H -2.877 1.515 2.657", "H -1.150 1.876 -1.176", "H 1.150 -2.695 -0.575", "H 0.535 2.408 0.238", "H 2.059 2.647 0.645", "H -1.587 -1.356 -1.834", "H -0.379 0.676 -1.860"], "intermediate 1": ["O 0.652 -0.066 -1.952", "Sc 0.051 0.872 -0.284", "O 2.161 1.679 0.011", "O -0.112 2.950 -1.214", "N 0.420 -0.823 1.041", "Sc -0.267 -2.896 0.686", "O -1.923 0.568 -0.474", "Cl -1.152 -3.114 3.009", "Cl -1.322 -4.987 -0.278", "F 1.322 4.039 0.632", "F 1.444 -3.706 1.102", "O 0.455 -2.567 -1.388", "O -0.212 2.191 1.560", "O -2.177 -1.942 0.043", "H 1.472 0.142 -2.420", "H 2.745 1.637 -0.762", "H 0.386 3.581 -0.618", "H -1.012 3.302 -1.297", "H 0.062 -0.591 1.973", "H -2.586 1.111 -0.025", "H 1.435 -0.894 1.169", "H -2.680 -2.387 -0.655", "H -0.036 -3.032 -2.083", "H 2.080 2.646 0.256", "H 0.345 3.011 1.422", "H 0.053 1.819 2.416", "H -2.153 -0.949 -0.185", "H 0.548 -1.595 -1.685"], "saddle 2": ["O 1.850 2.035 -0.116", "Sc 0.782 0.588 0.802", "O 1.985 0.146 2.298", "O -0.852 1.057 -0.728", "N 1.324 -1.109 -0.538", "Sc -0.119 -2.413 -1.457", "O 0.634 4.273 0.625", "Cl -0.333 -0.766 -3.333", "Cl -0.254 -3.719 0.666", "F 0.858 -3.711 -2.430", "F -2.375 -0.984 -0.338", "O -0.422 2.156 1.916", "O -0.824 -0.747 1.693", "O -2.240 -2.968 -1.835", "H 2.811 2.074 -0.002", "H 1.882 -0.566 2.943", "H -1.573 0.372 -0.638", "H -0.532 0.919 -1.639", "H 1.972 -1.686 0.008", "H 0.076 4.592 -0.100", "H 1.894 -0.691 -1.280", "H 1.164 3.512 0.240", "H -0.168 3.052 1.569", "H -0.296 2.189 2.877", "H -0.492 -1.657 1.815", "H -1.551 -0.864 1.016", "H -2.625 -2.217 -1.294", "H -2.578 -2.868 -2.739"], "intermediate 2": ["O 1.584 1.677 -2.519", "Sc 0.083 1.117 -0.879", "O 1.099 2.123 0.571", "O 1.680 -0.474 -0.653", "N -1.244 0.192 0.585", "Sc -0.588 -1.043 2.316", "O -0.633 -0.446 -2.347", "Cl 0.521 -2.256 4.269", "Cl -1.826 0.574 3.843", "F -2.086 -2.275 2.158", "F 0.520 -2.126 0.983", "O -0.769 -2.876 -1.228", "O -1.104 2.513 -1.599", "O 1.166 0.349 2.436", "H 2.104 0.966 -2.927", "H 0.771 2.990 0.849", "H 1.351 -1.159 -0.012", "H 2.517 -0.151 -0.288", "H -1.938 -0.378 0.091", "H -0.729 -1.369 -1.978", "H -1.786 0.946 1.018", "H -1.478 -0.242 -2.777", "H -1.679 -3.125 -1.004", "H -0.335 -2.682 -0.364", "H -0.978 3.093 -2.361", "H 1.256 2.218 -3.254", "H 1.164 1.120 1.766", "H 1.359 0.727 3.306"], "held point 1": ["O 2.145 0.783 -2.342", "Sc 0.426 0.744 -0.825", "O 1.965 0.763 0.674", "O 0.886 -1.459 -0.968", "N -1.214 0.297 0.389", "Sc 0.100 -1.712 2.867", "O -0.780 0.369 -2.662", "Cl -1.775 -2.928 1.716", "Cl -1.550 -0.365 4.220", "F 0.664 -2.918 4.245", "F 1.308 -2.358 1.416", "O -3.139 0.709 -1.491", "O 0.272 2.703 -0.914", "O 1.328 -0.081 2.952", "H 2.391 -0.051 -2.774", "H 1.728 0.449 1.643", "H 1.047 -1.869 -0.073", "H 0.229 -2.019 -1.409", "H -1.478 -0.657 0.650", "H -1.747 0.495 -2.455", "H -1.490 0.901 1.166", "H -0.587 0.887 -3.459", "H -3.725 -0.063 -1.495", "H -2.494 0.558 -0.710", "H -0.219 3.234 -1.555", "H 2.119 1.448 -3.048", "H 2.589 1.500 0.738", "H 0.999 0.641 3.506"], "the products' complex": ["O 0.929 2.566 -1.929", "Sc -0.330 0.726 -1.342", "O -1.481 -0.674 -0.436", "O 0.150 1.557 0.702", "N -2.025 2.346 -1.223", "Sc 1.160 -2.001 2.529", "O -0.932 -1.531 1.909", "Cl 0.432 -1.665 4.900", "Cl 0.484 -4.443 2.420", "F 3.013 -2.374 2.982", "F 1.503 -0.075 2.169", "O 1.403 -0.352 -1.260", "O -0.796 0.453 -3.254", "O 1.596 -2.258 0.393", "H 1.380 2.524 -2.787", "H -1.980 -1.315 -0.962", "H -0.548 1.932 1.259", "H 0.668 0.938 1.289", "H -2.919 1.953 -1.528", "H -1.158 -1.214 0.956", "H -1.837 3.144 -1.834", "H -1.603 -2.189 2.143", "H 1.529 -1.478 -0.288", "H 2.262 0.035 -1.475", "H 1.601 2.860 -1.294", "H -1.546 0.850 -3.717", "H -2.186 2.732 -0.288", "H 1.230 -3.046 -0.034"]}, "notes_on_the_results": {"doubts": ["The highest point of the climb is held point 1, and no saddle, so the barrier is only a rough one."]}, "run_times": ["search by a learned potential (OrbMol-v2) plus a model of solvation (28 atoms): 1,014 s on 32 vCPUs (AMD EPYC).", "convergence of saddles, with the descents to their ends, by B3LYP-D4 in C-PCM water, in PySCF, 8 runs (28 atoms): 551 to 1,546 s each on 16 vCPUs (AMD EPYC, Intel Xeon).", "relaxation of the lowest candidates by B3LYP-D4 in C-PCM water, in PySCF, 7 runs (28 atoms): 473 to 1,059 s each on 16 vCPUs (AMD EPYC, Intel Xeon).", "search by a learned potential (OrbMol-v2) plus a model of solvation, 12 runs (11 to 28 atoms): 44 to 2,183 s each on 16 vCPUs (AMD EPYC, Intel Xeon).", "vibrations by B3LYP-D4 in C-PCM water, in PySCF, 9 runs (28 atoms): 922 to 2,307 s each on 32 vCPUs (AMD EPYC, Intel Xeon).", "def2-TZVPD single points in PySCF, in four functionals in SMD water, and in ωB97M-V also in C-PCM and a vacuum, 13 runs (28 atoms): 685 to 1,387 s each on 8 vCPUs (AMD EPYC, Intel Xeon).", "relaxed scan of a bond by B3LYP-D4 in C-PCM water, in PySCF (28 atoms): 2,510 s on 16 vCPUs (AMD EPYC).", "relaxation of the lowest candidates by B3LYP-D4 in C-PCM water, in PySCF (16 atoms): 390 s on 8 vCPUs (AMD EPYC).", "vibrations by B3LYP-D4 in C-PCM water, in PySCF (16 atoms): 499 s on 16 vCPUs (AMD EPYC).", "relaxation of the lowest candidates by B3LYP-D4 in C-PCM water, in PySCF, 7 runs (2 to 12 atoms): 12 to 139 s each on 4 vCPUs (AMD EPYC, Intel Xeon).", "vibrations by B3LYP-D4 in C-PCM water, in PySCF, 6 runs (2 to 12 atoms): 7 to 189 s each on 4 vCPUs (AMD EPYC, Intel Xeon).", "def2-TZVPD single points in PySCF, in four functionals in SMD water, and in ωB97M-V also in C-PCM and a vacuum, 6 runs (2 to 16 atoms): 11 to 586 s each on 4 vCPUs (AMD EPYC, Intel Xeon).", "search by a learned potential (OrbMol-v2) plus a model of solvation, 2 runs (2 to 7 atoms): 11 to 134 s each on 4 vCPUs (AMD EPYC, Intel Xeon)."]}